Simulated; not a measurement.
{"formula": "C6H6LaNO8S", "space_group": "P-1", "property": "band gap under pressure", "method": {"name": "r²SCAN+rVV10, from cells of slightly less and more volume with the shape and atoms relaxed, at 0 K", "program": "dft", "known_error": "In our tests of r²SCAN on nine mostly stiff crystals without moments, the gap's dE/d ln V was on average 1.0 eV from the measured one and its dE/dP 7 meV per GPa, though a soft crystal's error per GPa can be many times that."}, "notes": ["The remaining notes are on the crystal's structure and ground state.", "The gap in r²SCAN+rVV10 is typically 20 to 30% too narrow, by our tests."], "caution": "Some of these results are doubtful; see the notes after them.", "structure": {"cell": {"a": 6.614, "b": 7.316, "c": 10.339, "alpha": 77.37, "beta": 86.44, "gamma": 92}, "sites": [["N", "2i", 0.1981, 0.1272, 0.3551], ["H", "2i", 0.1404, 0.4641, 0.7765], ["H", "2i", 0.1849, 0.8475, 0.3489], ["H", "2i", 0.219, 0.4043, 0.3655], ["H", "2i", 0.3079, 0.611, 0.8008], ["H", "2i", 0.2909, 0.3229, 0.6104], ["H", "2i", 0.2717, 0.7444, 0.5875], ["La", "2i", 0.3281, 0.2336, 0.0147], ["C", "2i", 0.2141, 0.9438, 0.4125], ["C", "2i", 0.2326, 0.2631, 0.4229], ["C", "2i", 0.2707, 0.2148, 0.5549], ["C", "2i", 0.2595, 0.8919, 0.5435], ["C", "2i", 0.2834, 0.0269, 0.6181], ["C", "2i", 0.323, 0.9795, 0.7623], ["O", "2i", 0.0422, 0.7364, 0.0074], ["O", "2i", 0.1083, 0.6357, 0.2393], ["O", "2i", 0.1408, 0.174, 0.2343], ["O", "2i", 0.2818, 0.4802, 0.7963], ["O", "2i", 0.2622, 0.0923, 0.8289], ["O", "2i", 0.3331, 0.8731, 0.0931], ["O", "2i", 0.3384, 0.5601, 0.0672], ["O", "2i", 0.4189, 0.8339, 0.805], ["S", "2i", 0.1981, 0.701, 0.1037]], "relaxed_in": "r²SCAN+rVV10", "starting_structure": "a measured one from the Crystallography Open Database"}, "values": {"gap_slope_with_pressure_meV_per_GPa": 5.9, "gap_slope_with_log_volume_eV": -0.22, "least_direct_gap_slope_with_log_volume_eV": -0.38, "hydrostatic_bulk_modulus_GPa": 36.5}, "ground_state": {"method": "r²SCAN+rVV10", "program": "dft", "energy_above_hull_meV_per_atom": 206, "band_gap_eV": 3.24, "magnetic_order": "none"}, "notes_on_the_results": {"notes": ["With 2% less and more volume (steps of 0.02 in ln V), and the shape and atoms relaxed, the pressure changes by +0.76 and −0.70 GPa, which is a bulk modulus of 36.5 GPa. Each 1% of volume changes a by 0.32%, b by 0.31% and c by 0.30%, and the angles too.", "The r²SCAN+rVV10 gap changes by +1 meV when squeezed and by −7 meV when stretched, so dE/d ln V is −0.22 eV and dE/dP is 5.9 meV per GPa. The two sides differ, so that slope is rough.", "The least direct gap changes by +8 meV when squeezed and by −7 meV when stretched, so its dE/d ln V is −0.38 eV and its dE/dP is 10.3 meV per GPa.", "A slope of under 1 eV in the volume is within the method's error, so even its sign is unsure."]}, "run_times": {"this_property": ["r²SCAN+rVV10 relaxation in a fixed cell, 11 runs (46 atoms, 80 k-points): from 52 s (4 steps) to 3.1 min (8 steps) on 16 vCPUs (Intel Xeon), summing to 18 min.", "r²SCAN+rVV10 single point with band energies, 3 runs (46 atoms): from 19 s (18 k-points, bands at 40 k-points) to 27 s (24 k-points, bands at 52 k-points) on 16 vCPUs (Intel Xeon), summing to 66 s.", "Together these used 5.1 vCPU-hours."]}}